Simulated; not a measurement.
{"formula": "BaNi2As2", "space_group": "I4/mmm", "property": "Bader charges", "method": {"name": "r²SCAN, with Bader's analysis of the density", "program": "our DFT code", "known_error": "In our tests on over 100 crystals, our DFT code's and VASP's mean charges of an element differed by 0.01 e in the median, and by about 0.3 e at most, in perchlorates, where our DFT code's match a calculation with all the electrons."}, "notes": ["A Bader charge is not an oxidation state: in a salt it's usually smaller, and in an alloy it also counts how the atoms share the space.", "Our own script averages the atoms' charges, and gives any maximum of the density on a bond between two like atoms of a non-metal or metalloid to those atoms.", "Electrons between the atoms, as in an electride, count as an atom's unless the density has a maximum there."], "values": {"mean_charges_e": {"Ba": 1.31, "Ni": 0.04, "As": -0.7}, "mean_basin_volumes_Å3": {"Ba": 26.1, "Ni": 13.6, "As": 23.6}}, "structure": {"cell": {"a": 4.098, "c": 11.968}, "sites": [["Ba", "2a", 0, 0, 0], ["Ni", "4d", 0, 0.5, 0.25], ["As", "4e", 0, 0, 0.3438]], "relaxed_in": "r²SCAN", "starting_structure": "a calculated one from the Materials Project"}, "ground_state": {"method": "r²SCAN", "program": "our DFT code", "energy_above_hull_meV_per_atom": 0, "magnetic_order": "none"}, "run_times": {"this_property": ["Our DFT code, r²SCAN single point with Bader charges (5 atoms, 864 k-points): 17 s on 4 vCPUs (AMD EPYC)."]}}